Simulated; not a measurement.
{"formula": "PtP2O6", "space_group": "Pmna", "property": "Seebeck coefficient against doping and temperature", "of": {"carriers": "electrons"}, "method": {"name": "Boltzmann equation at a constant relaxation time, on r²SCAN's bands with spin–orbit coupling", "program": "The DFT code and BoltzTraP2 26.3.1", "known_error": "In our only tests with gaps over 1 eV in r²SCAN, on three oxides and TiCoSb, whose gaps reach 2.2 eV, it fell short of all 14 measured coefficients, typically by a third. Our checks add no k-points between the lines that a note describes, so a value can occasionally be off by several times what they show, above all where many bands cross near an edge, as in a supercell."}, "notes": ["Each mass is that of one parabolic band with as many electrons and the same conductivity or Seebeck coefficient.", "The values without an axis are for grains of all orientations side by side.", "While one sign of carrier conducts, the coefficient depends on how the relaxation time changes with energy, and not on its length. The second set of values has scattering in proportion to the density of states, which in doped crystals missed measurements by more, nearly always falling short, and sometimes had the wrong sign.", "Doping only moves the Fermi level in the static crystal's bands, which is crude at 10²¹ per cm³. Phonon drag and polarons are left out, and whether the crystal can be so doped or so heated isn't calculated.", "The remaining notes are on the crystal's structure and ground state.", "In our tests on compounds of Rh, Ir, Pd, Pt or Au with oxygen or a halogen, the gap in r²SCAN was typically 30 to 50% narrower than HSE06's, which may itself be too wide.", "With spin–orbit coupling a gap in r²SCAN is usually too narrow, so it needn't be nearer the real one than the gap without."], "caution": "Some of these results are doubtful; see the notes after them.", "values": {"net_doping_per_cm3": [1e+18, 1e+19, 1e+20, 1e+21], "seebeck_coefficient_microvolt_per_K": {"300 K": [-719, -520, -323, -134], "600 K": [-781, -582, -384, -186], "900 K": [-804, -606, -407, -206]}, "seebeck_coefficient_with_scattering_by_density_of_states_microvolt_per_K": {"300 K": [-678, -480, -282, -97], "600 K": [-749, -550, -352, -158], "900 K": [-781, -583, -384, -185]}, "seebeck_coefficient_by_axis_microvolt_per_K": {"a": {"300 K": [-700, -501, -303, -111], "600 K": [-759, -560, -362, -164], "900 K": [-787, -588, -390, -190]}, "b": {"300 K": [-761, -563, -365, -172], "600 K": [-809, -611, -412, -211], "900 K": [-822, -623, -425, -222]}, "c": {"300 K": [-734, -536, -338, -154], "600 K": [-799, -600, -402, -204], "900 K": [-817, -619, -420, -219]}}, "conductivity_over_relaxation_time_1e18_per_ohm_m_s": {"300 K": [0.0061, 0.061, 0.6, 5.3], "600 K": [0.0044, 0.044, 0.43, 3.9], "900 K": [0.0033, 0.033, 0.32, 3.0]}, "conductivity_over_relaxation_time_by_axis_1e18_per_ohm_m_s": {"a": {"300 K": [0.012, 0.12, 1.2, 9.4], "600 K": [0.0072, 0.072, 0.71, 6.1], "900 K": [0.0049, 0.049, 0.48, 4.3]}, "b": {"300 K": [0.0049, 0.049, 0.5, 5.3], "600 K": [0.0048, 0.048, 0.48, 4.7], "900 K": [0.004, 0.04, 0.4, 3.8]}, "c": {"300 K": [0.0014, 0.014, 0.14, 1.3], "600 K": [0.0011, 0.011, 0.11, 1.1], "900 K": [0.00091, 0.0091, 0.091, 0.86]}}, "fermi_level_above_the_conduction_band_bottom_eV": {"300 K": [-0.16, -0.1, -0.04, 0.04], "600 K": [-0.37, -0.25, -0.13, 0.0], "900 K": [-0.6, -0.43, -0.25, -0.06]}, "conductivity_mass_in_electron_masses": {"300 K": [4.6, 4.7, 4.7, 5.3], "600 K": [6.5, 6.5, 6.5, 7.2], "900 K": [8.6, 8.6, 8.7, 9.4]}, "seebeck_mass_in_electron_masses": {"300 K": [5.7, 5.7, 5.7, 5.2], "600 K": [4.6, 4.6, 4.6, 4.3], "900 K": [3.7, 3.7, 3.7, 3.4]}, "highest_power_factor_over_relaxation_time_1e10_W_per_m_K2_s": {"300 K": 10, "600 K": 14, "900 K": 13}, "doping_at_that_power_factor_per_cm3": {"300 K": 6e+20, "600 K": 1e+21, "900 K": 1e+21}, "seebeck_coefficient_at_that_power_factor_microvolt_per_K": {"300 K": -173, "600 K": -190, "900 K": -206}, "gap_of_these_bands_eV": 2.68}, "structure": {"cell": {"a": 12.47, "b": 4.584, "c": 4.286}, "sites": [["Pt", "2a", 0, 0, 0], ["P", "4f", 0.1723, 0.5, 0], ["O", "4g", 0.25, 0.3531, 0.25], ["O", "8i", 0.114, 0.264, 0.8277]], "relaxed_in": "r²SCAN", "starting_structure": "a guess, made by putting other elements into another crystal's structure, and relaxing or resizing it with learned potentials"}, "ground_state": {"method": "r²SCAN", "program": "dft", "energy_above_hull_meV_per_atom": 0, "magnetic_order": "none"}, "notes_on_the_results": {"notes": ["The bands have a gap of 2.68 eV, against a gap of 2.90 eV without spin–orbit coupling.", "The sums count the calculated bands' states within 1.2 eV of the band edges, with BoltzTraP2's limit on the Fermi function's argument (fd._FD_XMAX) set to 60. For the second set, our script finds the mean squared velocity at each energy in bins of 0.005 meV, on up to eight randomly shifted k-meshes.", "BoltzTraP2 interpolated the bands from 450 k-points that symmetry leaves distinct, and misses further points near the edges by about 1 meV. The crystal's lattice planes lie up to 12.5 Å apart, so each k-point near a band edge was put on a line of 16 across the zone, at right angles to those planes. As a check, the sums were repeated with lines of half as many, and with a Fourier series that is smoother from one line to the next, each time with other random shifts. That changes the given tables of Seebeck coefficients and conductivities by 5% or less, with a coefficient's size taken as at least 86 μV/K and at most 500.", "The highest power factor is sought among the dopings of 10¹⁷ to 10²¹ per cm³ that give the coefficient the carriers' own sign, and leave the Fermi level within 0.5 eV of the gap. At 900 K it is still rising at one of those limits."]}, "run_times": {"this_property": ["r²SCAN+SOC single point with band energies, 2 runs (18 atoms, 40 k-points): 16 s (bands at 44 k-points) and 34 s (bands at 81 k-points) on 16 vCPUs (AMD EPYC).", "r²SCAN+SOC single point with band energies, 2 runs (18 atoms, 40 k-points): 48 s (bands at 186 k-points) and 69 s (bands at 185 k-points) on 16 vCPUs (Intel Xeon).", "BoltzTraP2, band interpolation and Boltzmann transport, 3 runs (18 atoms, 8 bands): from 8 s (250 irreducible k-points) to 18 s (450 irreducible k-points) on 4 vCPUs (AMD EPYC), summing to 39 s.", "Together these used 47 vCPU-minutes."]}}